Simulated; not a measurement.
{"step": "Ti(NH2)Cl4* → Ti(NH2)Cl3* + Cl*", "face": "TiN(100)", "about": "Part of a network of reactions for the thermal atomic layer deposition of TiN on itself. The slab was cut from the crystal at rev-vdW-DF2's lattice (a = 4.230 Å), and is 6.4 Å thick, with its lowest 50% of atoms held and N and Ti outermost. In rev-vdW-DF2 it had the lowest surface energy of 6 endings with the film's own formula, of 6 low-index faces that aren't polar, each in its smallest cell. In rev-vdW-DF2's tests of this slab with Cl, CO and an adatom, a finer k-mesh than the energies' moved an energy of adsorption by up to 0.03 eV (1.4%), a wider cell (where the site was the same) by 0.010 eV (0.5%), and more held layers by 0.12 eV (6.2%), where the percentages are of those energies' mean size. Its low work function can bring the program's warning of density in the vacuum, but 7.5 Å more vacuum moved the energies of NH₃, NH₂ and Br by under 0.001 eV (0.1% of their binding). Vibrations are taken on a rigid slab, so by the reduced mass the stretch of a bond to one of its N, other than H's, can be a quarter or more too low.", "method": "Plane-wave PAW DFT in our DFT code. rev-vdW-DF2 made the structures and vibrations, from starts that learned potentials proposed, and r²SCAN+rVV10, optB88-vdW and RPBE are single points on those structures. optB88-vdW is close kin to rev-vdW-DF2, so their agreement shows little, and RPBE has no dispersion, so it binds large fragments too weakly. A star marks what is adsorbed. Each fragment is alone in its cell on a clean face, where a film that grows is crowded and rough. Energies are electronic, with no zero-point energy unless they say so. The slab is Ti48N48, with its lowest 48 atoms held, in a cell of 1.07 nm² by 25 Å, with a dipole correction. Its k-mesh is 2×2 shifted for structures and 3×3 for energies, which are extrapolated from a Gaussian smearing of 0.2 eV. Each energy had a search for lower electronic states. rev-vdW-DF2's also tested for a magnet, and the other methods have spin only where it found one. Wavenumbers are with the slab held still, so by the reduced mass the stretch of a bond to one of its atoms is too low, by up to about half where that atom is much the lighter. Reactants and products are each at their lowest found, and apart, from runs that aren't among those timed here. Atoms count as bonded within 1.22 times the sum of their covalent radii plus 0.1 Å, and hollows of different stacking aren't told apart.", "search": "The learned potential PET-MAD began 18 scans and 40 guesses with the bonds half made, and refined the lowest, which it also tried at 24 other places. Another learned potential climbed from 32 copies of the lowest tops. DFT tried 2 of the lowest paths, and a lower one may exist. Moves between sites and conformers are taken to be faster than the step. One calculator jumped between all these structures, which is the likely cause of any warning on its trajectory's energy.", "known_errors": ["Against 15 barriers of small molecules on Ru, Rh, Ir and NiAl, derived from measurements (three are those of functionals that match molecular beams, one of them RPBE), the mean absolute error was 0.41 eV (46% of the mean size) in rev-vdW-DF2, 0.50 (55%) in r²SCAN+rVV10, 0.35 (39%) in optB88-vdW and 0.16 (18%) in RPBE. On average rev-vdW-DF2 put the 7 from the gas 0.56 eV (77%) too low, the 5 splittings on the surface 0.29 eV (31%) too low and the 3 recombinations 0.28 eV (22%) too high. In rev-vdW-DF2, 29 differences between them of over 0.2 eV (0.87 on average) were 58% off, and 86% had the right sign. So rev-vdW-DF2 missed our pass mark (0.2 eV and 25%, with differences under 50% off and 85% right in sign). RPBE met it. Trends between faces are barely tested. No measured case had a halogen, a precursor or a large ligand, or was on Mo or a silicide.", "In all 26 whole reactions that were checked against tabulated enthalpies (of metal halides, carbonyls and RuO₄), all four methods put the way from the gaseous precursor to the film too far uphill, by a mean 1.6 to 1.9 eV a molecule (47% to 57% of the mean size). Their spread doesn't show this error, and how it's shared among the steps is unknown.", "A random 162 steps were searched again on PET-MAD alone, about three times as hard and from another seed. In rev-vdW-DF2 its top was over 0.1 eV lower (about 14% of a typical barrier) in 24, and that much higher in 11. Only 10 of the lower ones were converged saddles that lead to the products, and those were at most 0.5 eV lower.", "As a test of the program alone, VASP made r²SCAN+rVV10 single points on the same structures for 1099 steps of smaller fragments without spin. Its barriers differed from our DFT code's by a mean 0.004 eV (0.6% of their mean size), and by at most 0.03."], "outcome": "The top is a saddle that was converged on DFT's forces, with a negative curvature along its mode. DFT relaxations from its two sides gave the structures before and after it. Those could stop at 0.05 eV/Å, so either may be a shelf and no true minimum.", "top_above_the_reactants_eV": {"rev-vdW-DF2": 0.71, "r²SCAN+rVV10": 0.77, "optB88-vdW": 0.7, "RPBE": 0.69, "range": "0.08 eV, 11% of their mean size (0.07 eV without RPBE)"}, "reaction_energy_eV": {"rev-vdW-DF2": -0.72, "r²SCAN+rVV10": -0.79, "optB88-vdW": -0.75, "RPBE": -0.72, "range": "0.07 eV, 9% of their mean size (0.07 eV without RPBE)", "signs": "agree"}, "rates": {"about": "By transition-state theory, at kT/h over the highest in free energy of the top and the two sides, with no tunnelling, diffusion or count of equivalent paths. Where two fragments meet, a constant is per site, and is to be multiplied by both coverages. The adsorbate's atoms vibrate harmonically on a rigid slab, with imaginary modes and those under 50 cm⁻¹ raised to that, which understates the entropy of what is loosely bound.", "°C": [200, 300, 400], "forward": {"rev-vdW-DF2_zero_point_change_to_the_top_eV": -0.02, "rev-vdW-DF2_prefactor_over_the_top_at_300_°C_per_s": "6.4e+12", "log10_rate_constant_per_s": {"rev-vdW-DF2": [5.4, 6.7, 7.6], "r²SCAN+rVV10": [4.8, 6.2, 7.2], "optB88-vdW": [5.5, 6.8, 7.7], "RPBE": [5.6, 6.9, 7.8], "range": [0.8, 0.7, 0.6], "range_without_RPBE": [0.7, 0.6, 0.5]}}, "backward": {"rev-vdW-DF2_zero_point_change_to_the_top_eV": -0.01, "rev-vdW-DF2_prefactor_over_the_top_at_300_°C_per_s": "5.2e+12", "log10_rate_constant_per_s": {"rev-vdW-DF2": [-2.4, 0.2, 2.1], "r²SCAN+rVV10": [-3.7, -0.9, 1.2], "optB88-vdW": [-2.6, 0.1, 2.0], "RPBE": [-2.2, 0.5, 2.3], "range": [1.5, 1.4, 1.1], "range_without_RPBE": [1.3, 1.1, 0.9]}}}, "in_rev-vdW-DF2": {"apart": {"Ti(NH2)Cl4*": "Ti to 1 N and 4 Ti; Cl to 1 Ti (×3); N to 1 Ti", "Ti(NH2)Cl3*": "Ti to 1 N and 4 Ti; Cl to 1 Ti (×3); N to 1 Ti", "Cl*": "Cl to 1 Ti"}, "along_the_path": {"before": {"eV_against_the_top_on_the_structures_mesh": -0.73, "parting_Ti1–Cl2_Å": 2.41, "bonded": "Ti to 1 N and 4 Ti; Cl to 1 Ti (×3); N to 1 Ti"}, "top": {"eV_against_the_top_on_the_structures_mesh": 0.0, "parting_Ti1–Cl2_Å": 3.47, "bonded": "Ti to 1 N and 4 Ti; Cl to 2 Ti; Cl to 1 Ti (×2); N to 1 Ti"}, "after": {"eV_against_the_top_on_the_structures_mesh": -1.2, "parting_Ti1–Cl2_Å": 5.11, "bonded": "Ti to 1 N and 4 Ti; Cl to 1 Ti (×4); N to 1 Ti"}}, "at_the_top": {"bonds_to_the_slab_Å": {"Ti1–N(s)": [2.09], "Ti1–Ti(s)": [3.04, 3.09, 3.15, 3.17], "Cl2–Ti(s)": [2.64, 2.71], "Cl3–Ti(s)": [2.45], "Cl5–Ti(s)": [2.5], "N6–Ti(s)": [2.11]}, "own_bonds_Å": {"Ti1–Cl3": 2.45, "Ti1–Cl4": 2.27, "Ti1–Cl5": 2.33, "Ti1–N6": 2.07, "N6–H7": 1.03, "N6–H8": 1.02}, "bader_charge_e": -1.21, "bader_charges_e": {"Ti1": 1.81, "Cl2": -0.68, "Cl3": -0.66, "Cl4": -0.57, "Cl5": -0.61, "N6": -1.25, "H7": 0.38, "H8": 0.36}, "work_function_eV": {"clean": 3.17, "with_it": 5.06}, "d_band_centre_of_the_bonded_atoms_when_clean_eV": 0.79, "largest_move_of_a_slab_atom_Å": 0.19, "wavenumbers_cm-1": "46i 61 75 87 102 121 132 159 175 184 204 214 230 269 331 388 413 485 503 658 752 1468 3335 3423", "structure_Å": "Ti1 0.00 0.00 2.23; Cl2 0.39 3.44 2.23; Cl3 -2.41 -0.38 2.44; Cl4 -0.06 0.76 4.36; Cl5 0.47 -2.27 2.47; N6 2.01 0.48 2.13; H7 2.13 1.41 2.57; H8 2.60 -0.18 2.66; Ti(s) -2.19 -0.41 0.00; Ti(s) 0.35 -2.10 -0.02; Ti(s) -0.47 2.19 -0.02; Ti(s) 2.05 0.43 0.02; N(s) -0.07 0.03 0.14; Ti(s) 1.17 4.56 -0.04"}}, "run_times": ["a search for a fragment's poses with the learned potential PET-MAD (104 atoms): 506 s on 16 vCPUs (AMD EPYC).", "a search for a step's saddles with the learned potential PET-MAD (104 atoms): 430 s on 16 vCPUs (Intel Xeon).", "rev-vdW-DF2 search for a saddle and its ends in our DFT code, with the learned potential PET-MAD choosing the steps (104 atoms): 1,787 s on 16 vCPUs (Intel Xeon).", "rev-vdW-DF2 relaxation of a slab in our DFT code (96 atoms): 72 s on 16 vCPUs (Intel Xeon).", "rev-vdW-DF2 single point on a slab in our DFT code, with a search for lower electronic states, 3 runs (96 to 104 atoms): 53 to 438 s each on 16 vCPUs (AMD EPYC, Intel Xeon).", "r²SCAN+rVV10 single point on a slab in our DFT code, with a search for lower electronic states, 2 runs (96 to 104 atoms): 141 to 286 s each on 16 vCPUs (AMD EPYC).", "optB88-vdW single point on a slab in our DFT code, with a search for lower electronic states, 2 runs (96 to 104 atoms): 53 to 75 s each on 16 vCPUs (AMD EPYC, Intel Xeon).", "RPBE single point on a slab in our DFT code, with a search for lower electronic states, 2 runs (96 to 104 atoms): 125 to 129 s each on 16 vCPUs (Intel Xeon).", "searches for saddles and their ends with a learned potential, and not DFT (104 atoms): 10 s on one shared H100.", "rev-vdW-DF2 force constants of an adsorbate by finite differences in our DFT code, 2 runs (104 atoms): 675 to 1,389 s each on 16 vCPUs (Intel Xeon)."]}